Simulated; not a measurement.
{"formula": "Cd2TeSe", "space_group": "R3m", "property": "band gap under pressure", "method": {"name": "r²SCAN+rVV10, from cells of slightly less and more volume with the shape and atoms relaxed, at 0 K", "program": "dft", "known_error": "In our tests of r²SCAN on nine mostly stiff crystals without moments, the gap's dE/d ln V was on average 1.0 eV from the measured one and its dE/dP 7 meV per GPa, though a soft crystal's error per GPa can be many times that."}, "notes": ["The slopes leave out spin–orbit coupling, which can change them.", "The remaining notes are on the crystal's structure and ground state.", "Without spin–orbit coupling, a narrow gap in r²SCAN+rVV10 of a compound of Sb, Te, Hg or Tl can be too wide as well as too narrow.", "With spin–orbit coupling a gap in r²SCAN+rVV10 is usually too narrow, so it needn't be nearer the real one than the gap without."], "values": {"gap_slope_with_pressure_meV_per_GPa": 29.9, "gap_slope_with_log_volume_eV": -1.42, "least_direct_gap_slope_with_log_volume_eV": -1.42, "hydrostatic_bulk_modulus_GPa": 47.4}, "structure": {"cell": {"a": 4.462, "c": 21.862}, "sites": [["Cd", "3a", 0, 0, 0], ["Cd", "3a", 0, 0, 0.4894], ["Te", "3a", 0, 0, 0.6184], ["Se", "3a", 0, 0, 0.1207]], "relaxed_in": "r²SCAN+rVV10", "starting_structure": "a calculated one from the Alexandria database"}, "ground_state": {"method": "r²SCAN+rVV10", "program": "dft", "energy_above_hull_meV_per_atom": 19, "band_gap_eV": 0.62, "band_gap_with_spin_orbit_eV": 0.37, "magnetic_order": "none"}, "notes_on_the_results": {"notes": ["With 2% less and more volume (steps of 0.02 in ln V), and the shape and atoms relaxed, the pressure changes by +0.99 and −0.90 GPa, which is a bulk modulus of 47.4 GPa. Each 1% of volume changes a by 0.34% and c by 0.32%.", "The r²SCAN+rVV10 gap changes by +28 meV when squeezed and by −29 meV when stretched, so dE/d ln V is −1.42 eV and dE/dP is 29.9 meV per GPa.", "The gap stays direct, so the least direct gap has nearly the same slope."]}, "run_times": {"this_property": ["r²SCAN+rVV10 relaxation in a fixed cell, 5 runs (4 atoms, 338 k-points): from 10 s (1 step) to 22 s (3 steps) on 4 vCPUs (AMD EPYC), summing to 78 s.", "r²SCAN+rVV10 single point with band energies, 3 runs (4 atoms, 196 k-points, bands at 39 k-points): 7 s each on 4 vCPUs (AMD EPYC), summing to 21 s.", "Together these used 6.6 vCPU-minutes."]}}